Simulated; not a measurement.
{"formula": "Ba4ZrTi3O12", "space_group": "I4mm", "property": "Seebeck coefficient against doping and temperature", "of": {"carriers": "electrons"}, "method": {"name": "Boltzmann equation at a constant relaxation time, on r²SCAN's bands with spin–orbit coupling", "program": "The DFT code and BoltzTraP2 26.3.1"}, "notes": ["BoltzTraP2 interpolated the bands from 119 k-points that symmetry leaves distinct, and misses further points near the edges by about 1 meV.", "Each mass is that of one parabolic band with as many electrons and the same conductivity or Seebeck coefficient.", "The values without an axis are for grains of all orientations side by side.", "While one sign of carrier conducts, the coefficient depends on how the relaxation time changes with energy, and not on its length. The second set of values has scattering in proportion to the density of states, which in doped crystals missed measurements by more, nearly always falling short, and sometimes had the wrong sign.", "Doping only moves the Fermi level in the static crystal's bands, which is crude at 10²¹ per cm³. Phonon drag and polarons are left out, and whether the crystal can be so doped or so heated isn't calculated.", "The remaining notes are on the crystal's structure and ground state.", "The gap in r²SCAN is typically 20 to 30% too narrow, by our tests."], "caution": "Some of these results are doubtful; see the notes after them.", "values": {"net_doping_per_cm3": [1e+18, 1e+19, 1e+20, 1e+21], "seebeck_coefficient_microvolt_per_K": {"300 K": [-520, -324, -148, -50], "600 K": [-625, -428, -239, -104], "900 K": [-697, -500, -307, -148]}, "seebeck_coefficient_with_scattering_by_density_of_states_microvolt_per_K": {"300 K": [-459, -264, -96, 1], "600 K": [-552, -355, -167, -28], "900 K": [-611, -413, -220, -62]}, "seebeck_coefficient_by_axis_microvolt_per_K": {"a": {"300 K": [-520, -324, -148, -43], "600 K": [-622, -424, -235, -91], "900 K": [-686, -489, -295, -132]}, "c": {"300 K": [-503, -307, -130, -189], "600 K": [-722, -527, -358, -240], "900 K": [-851, -653, -459, -258]}}, "conductivity_over_relaxation_time_1e18_per_ohm_m_s": {"300 K": [0.039, 0.38, 3.7, 29], "600 K": [0.035, 0.35, 3.4, 28], "900 K": [0.031, 0.31, 3.0, 26]}, "conductivity_over_relaxation_time_by_axis_1e18_per_ohm_m_s": {"a": {"300 K": [0.056, 0.56, 5.4, 42], "600 K": [0.051, 0.5, 4.9, 38], "900 K": [0.043, 0.43, 4.2, 34]}, "c": {"300 K": [0.0035, 0.034, 0.3, 4.5], "600 K": [0.0036, 0.036, 0.37, 7.7], "900 K": [0.0062, 0.062, 0.65, 10]}}, "fermi_level_above_the_conduction_band_bottom_eV": {"300 K": [-0.09, -0.03, 0.05, 0.24], "600 K": [-0.24, -0.12, 0.01, 0.22], "900 K": [-0.42, -0.24, -0.06, 0.18]}, "conductivity_mass_in_electron_masses": {"300 K": [0.73, 0.73, 0.76, 0.96], "600 K": [0.81, 0.81, 0.83, 1.0], "900 K": [0.91, 0.91, 0.93, 1.1]}, "seebeck_mass_in_electron_masses": {"300 K": [1.2, 1.2, 1.3, 1.7], "600 K": [1.4, 1.4, 1.4, 1.9], "900 K": [1.6, 1.6, 1.7, 2.0]}, "highest_power_factor_over_relaxation_time_1e10_W_per_m_K2_s": {"300 K": 8.3, "600 K": 30, "900 K": 57}, "doping_at_that_power_factor_per_cm3": {"300 K": 2e+20, "600 K": 1e+21, "900 K": 1e+21}, "seebeck_coefficient_at_that_power_factor_microvolt_per_K": {"300 K": -116, "600 K": -104, "900 K": -148}, "gap_of_these_bands_eV": 2.47}, "structure": {"cell": {"a": 8.073, "c": 8.209}, "sites": [["Ba", "8c", 0.2493, 0.2493, 0], ["Zr", "2a", 0, 0, 0.2525], ["Ti", "2a", 0, 0, 0.7505], ["Ti", "4b", 0, 0.5, 0.2376], ["O", "2a", 0, 0, -0.0004], ["O", "2a", 0, 0, 0.5147], ["O", "4b", 0, 0.5, 0.0163], ["O", "8d", 0.2496, 0, 0.7561], ["O", "8d", 0.2585, 0, 0.2594]], "relaxed_in": "r²SCAN", "starting_structure": "an ordered model of a disordered alloy, made by putting other elements into a structure from the Materials Project or the Crystallography Open Database and relaxing it with the learned potential PET-OMat"}, "ground_state": {"method": "r²SCAN", "program": "dft", "energy_above_hull_meV_per_atom": 7, "magnetic_order": "none"}, "notes_on_the_results": {"notes": ["The bands have a gap of 2.47 eV, against a gap of 2.47 eV without spin–orbit coupling.", "Within 0.3 eV of their bottom, the conduction bands have minima at Γ (one valley), at Γ (one valley, 0.23 eV higher) and at Γ (one valley, 0.25 eV higher).", "The highest power factor is sought among the dopings of 10¹⁷ to 10²¹ per cm³ that give the coefficient the carriers' own sign, and leave the Fermi level within 0.5 eV of the gap. At 600 and 900 K it is still rising at one of those limits."], "on_the_method": {"known_error": "In our only tests with gaps over 1 eV in r²SCAN, on three oxides and TiCoSb, whose gaps reach 2.2 eV, it fell short of all 14 measured coefficients, typically by a third."}}, "run_times": {"this_property": ["r²SCAN+SOC single point with band energies, 3 runs (20 atoms, 32 k-points): from 30 s (bands at 30 k-points) to 73 s (bands at 86 k-points) on 16 vCPUs (AMD EPYC), summing to 2.2 min.", "BoltzTraP2, band interpolation and Boltzmann transport (20 atoms, 36 bands, 119 irreducible k-points): 13 s on 4 vCPUs (AMD EPYC).", "BoltzTraP2, band interpolation and search for valleys (20 atoms, 36 bands, 119 irreducible k-points): 3 s on 4 vCPUs (AMD EPYC).", "Together these used 37 vCPU-minutes."]}}